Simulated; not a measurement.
{"formula": "Bi2GeO5", "space_group": "Pnma", "property": "refractive index and optical absorption", "method": {"name": "r²SCAN with spin–orbit coupling, by independent particles, with the shift that would give HSE06's gap without the coupling, and without excitons, local fields or phonons", "program": "dft", "known_error": "In our tests it missed 15 measured gaps of compounds of Tl, Pb or Bi by 0.4 eV on average, mostly too low, and eight refractive indices were 4% too high."}, "notes": ["Each transition is smeared by 0.1 eV, which limits how well an onset is placed.", "The remaining notes are on the crystal's structure and ground state.", "A real form can lie above another if it is made at high pressure or temperature. DFT can also misrank two forms, as r²SCAN puts rutile above anatase, and hcp Co above bcc.", "With spin–orbit coupling a gap in r²SCAN is usually too narrow, so it needn't be nearer the real one than the gap without."], "caution": "The crystal's structure or ground state is in some doubt; see the notes after the results.", "structure": {"cell": {"a": 11.172, "b": 3.924, "c": 10.954}, "sites": [["Bi", "4c", 0.0678, 0.25, 0.2123], ["Bi", "4c", 0.1425, 0.25, 0.5448], ["Ge", "4c", 0.2124, 0.25, 0.8569], ["O", "4c", 0.0091, 0.25, 0.3963], ["O", "4c", 0.0636, 0.25, 0.8098], ["O", "4c", 0.2549, 0.25, 0.0148], ["O", "4c", 0.2611, 0.25, 0.369], ["O", "4c", 0.3199, 0.25, 0.7363]], "relaxed_in": "r²SCAN", "starting_structure": "a calculated one from the Materials Project"}, "values": {"refractive_index_at_long_wavelengths": 2.21, "electronic_permittivity": 4.88, "refractive_index_at_589_nm": 2.3, "refractive_index_at_589_nm_by_polarisation": {"along a": 2.27, "along b": 2.38, "along c": 2.24}, "birefringence_at_long_wavelengths": 0.119, "birefringence_at_589_nm": 0.143, "abbe_number": 19, "onset_of_direct_absorption_at_1_per_μm_eV": 3.93, "onset_above_band_gap_eV": 0.68, "onset_of_direct_absorption_at_10_per_μm_eV": 4.16, "direct_absorption_at_589_nm_per_μm": 0, "efficiency_of_an_ideal_solar_cell_0.5_μm_thick_by_direct_absorption_percent": 0.1}, "ground_state": {"method": "r²SCAN", "program": "dft", "energy_above_hull_meV_per_atom": 52, "magnetic_order": "none"}, "notes_on_the_results": {"notes": ["Every transition is moved up by 0.75 eV, which without the coupling would make the least direct gap 4.17 eV, as in HSE06. The coupling narrows r²SCAN's least direct gap by 0.34 eV, to 3.08 eV, which the shift makes 3.83 eV. It narrows r²SCAN's band gap by 0.37 eV, and the same change turns the 3.62 eV in HSE06 into 3.26 eV.", "The polarisations' onsets lie close together: their spread, from where one reaches 1 per μm to where all do, is 0.06 eV.", "Up to 11 eV, the mean ε₂, smoothed by 0.1 eV, has peaks of 6.4 at 5.4 eV, 5.9 at 6.7 eV and 4.9 at 8.3 eV.", "Without the coupling, by the same functional and shift, absorption would reach 1 per μm at 4.26 eV, which is 0.64 eV above its band gap of 3.62 eV; the spread between polarisations would be 0.13 eV; the index at 589 nm would be 2.23; the Abbe number would be 23.5; a film's efficiency would be 0.0%.", "The remaining notes are on the crystal's structure and ground state.", "Another structure of this formula, one from the Materials Project in space group Cmc2_1, lies 44 meV per atom below the crystal.", "The ground state's band edges weren't searched for again with spin–orbit coupling, so its gap with that may be too wide.", "Without spin–orbit coupling, a wide gap in r²SCAN of an oxide of Bi is typically within about 10% of the measured edge of absorption."]}, "run_times": {"this_property": ["r²SCAN single point (32 atoms, 20 k-points): 19 s on 4 vCPUs (AMD EPYC).", "r²SCAN single point (32 atoms, 90 k-points): 18 s on 16 vCPUs (AMD EPYC).", "HSE06 single point with band energies (32 atoms, 24 k-points, bands at 4 k-points): 33 s on 32 vCPUs (AMD EPYC).", "r²SCAN+SOC single point with band energies (32 atoms, 20 k-points, with a search for the band edges over many further k-points): 35 s on 16 vCPUs (AMD EPYC).", "r²SCAN+SOC single point with independent-particle optics (32 atoms, 32 k-points, 864-point k-mesh for the optics, 498 bands): 17 min on 16 vCPUs (AMD EPYC).", "r²SCAN single point with independent-particle optics (32 atoms, 32 k-points, 864-point k-mesh for the optics, 249 bands): 2.4 min on 16 vCPUs (AMD EPYC).", "r²SCAN single point with independent-particle optics (32 atoms, 40 k-points, 20-point k-mesh for the optics, 249 bands, k·p interpolation between the k-points): 2.8 min on 4 vCPUs (AMD EPYC).", "Together these used 5.9 vCPU-hours."]}}